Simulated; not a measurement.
{"formula": "RbSr2Nb3O10", "space_group": "P4/mmm", "property": "relaxed structure and formation energy", "method": {"name": "r²SCAN", "program": "dft", "known_error": "On oxides and halides in our tests, it missed measured formation enthalpies by 0.07 eV per atom and volumes by 1% on average. Its competing phases and elements may have used any of our builds. Put on one zero, their energies agreed within 0.13 meV per atom in nine of ten, but about one magnetic run in fifty ended in another state."}, "notes": ["The hull is built from a list of measured and predicted phases of these elements, in the same method. Most of those were relaxed by a learned potential and then loosely by DFT, which in a few left the potential's cell as it was.", "In our tests the cohesive energies of 22 transition metals missed by 0.4 eV per atom on average, and a compound carries its elements' errors in proportion.", "A label such as Nb1 counts that element's sites, in the structure's order.", "The formation energy is relative to bcc Rb, fcc Sr (ferromagnetic in r²SCAN, unlike the real metal; the moments lower that metal by about 8 meV per Sr atom), bcc Nb and O₂ molecules.", "Our list of phases has no other structure of this formula, so none was compared.", "The gap in r²SCAN is typically 20 to 30% too narrow, by our tests."], "caution": "Some of these results are doubtful; see the notes after them.", "values": {"formation_energy_eV_per_atom": -3.059, "energy_above_hull_meV_per_atom": 0, "cohesive_energy_eV_per_atom": 6.31, "band_gap_eV": 1.99, "gap_is_direct": false, "least_direct_gap_eV": 2.37, "density_g_per_cm3": 4.93, "volume_Å3_per_atom": 14.74, "magnetic_order": "none", "dimensions_of_bonding": 3, "is_polar": false, "nearest_neighbours_Å": {"Nb–O": 1.76, "Sr–O": 2.62, "Rb–O": 3.16}, "neighbours": {"Rb": "8 O at 3.16 Å [distorted RbO₈ cube]", "Sr": "12 O (4 at 2.62, 4 at 2.79 and 4 at 2.97 Å) [SrO₁₂ cuboctahedron]", "Nb1": "6 O (2 at 1.95 and 4 at 1.97 Å) [NbO₆ octahedron]", "Nb2": "6 O (1 at 1.76, 4 at 2.01 and 1 at 2.42 Å) [NbO₆ octahedron, uneven bonds, angles 78 to 102°]", "O1": "2 Nb at 1.97 Å (180° apart) and 4 Sr at 2.97 Å", "O2": "1 Nb at 1.76 Å and 4 Rb at 3.16 Å", "O3": "2 Nb at 1.95 and 2.42 Å (180° apart) and 4 Sr at 2.79 Å", "O4": "2 Nb at 2.01 Å (156° apart) and 2 Sr at 2.62 Å"}, "shortest_distances_of_other_pairs_Å": {"Sr–Nb": 3.51, "Rb–Rb": 3.93, "Sr–Sr": 3.93, "Nb–Nb": 3.93}, "lowest_mixture_of_other_formulas": [{"formula": "Rb2SrNb2O7", "space_group": "I4/mmm", "share_of_atoms": 0.375, "formation_energy_eV_per_atom": -2.861, "structure_is_from": "OQMD"}, {"formula": "Sr2Nb2O7", "space_group": "Cmc2_1", "share_of_atoms": 0.344, "formation_energy_eV_per_atom": -3.201, "structure_is_from": "the Materials Project"}, {"formula": "SrNb2O6", "space_group": "P2_1/c", "share_of_atoms": 0.281, "formation_energy_eV_per_atom": -3.131, "structure_is_from": "the Materials Project"}], "energy_above_that_mixture_meV_per_atom": -5}, "measured": ["Measured at an unlisted temperature: a = 3.894 Å and c = 15.271 Å (Thangadurai et al., Journal of Solid State Chemistry 158, 279, 2001; COD 1526803). The relaxed volume is 1.8% larger. In the measured cell, the relaxed fractional coordinates put every atom within 0.09 Å of its measured place.", "Measured: volume 14.48 Å³/atom (diffraction)."], "structure": {"cell": {"a": 3.933, "c": 15.24}, "sites": [["Rb", "1a", 0, 0, 0], ["Sr", "2g", 0, 0, 0.3543], ["Nb", "1d", 0.5, 0.5, 0.5], ["Nb", "2h", 0.5, 0.5, 0.2135], ["O", "2e", 0, 0.5, 0.5], ["O", "2h", 0.5, 0.5, 0.098], ["O", "2h", 0.5, 0.5, 0.372], ["O", "4i", 0, 0.5, 0.2407]], "relaxed_in": "r²SCAN", "before_relaxation": {"source": "a measured one from the Crystallography Open Database", "space_group": "P4/mmm", "cell": {"a": 3.894, "c": 15.271}, "sites": [["Rb", "1a", 0, 0, 0], ["Sr", "2g", 0, 0, 0.3539], ["Nb", "1d", 0.5, 0.5, 0.5], ["Nb", "2h", 0.5, 0.5, 0.2113], ["O", "2e", 0, 0.5, 0.5], ["O", "2h", 0.5, 0.5, 0.1], ["O", "2h", 0.5, 0.5, 0.371], ["O", "4i", 0, 0.5, 0.235]]}}, "notes_on_the_results": {"notes": ["A learned potential took the relaxation's first steps, and DFT finished it. Its relaxation looked for no distortion of lower symmetry, except any that an order of spins or orbitals brings. A separate calculation of its harmonic phonons, in the same method, gave an imaginary mode. That may mean that the crystal would distort at 0 K. These values are for the structure as given.", "Through its 12 O, Sr shares faces with 5 Sr and 8 Nb, and corners with 8 Sr. Through its 6 O, Nb1 shares faces with 8 Sr, and corners with 6 Nb (Nb–O–Nb 180°). Through its 6 O, Nb2 shares faces with 4 Sr, and corners with 5 Nb (Nb–O–Nb 156 to 180°). That count leaves out Rb.", "The relaxed crystal is itself among the listed phases, one from the Materials Project, and the Materials Project or the COD lists a sample in its space group.", "No moments survive from a start with parallel spins.", "The band gap is indirect, from A to Z. The least direct gap lies at Γ."]}, "run_times": {"relaxation_and_ground_state": ["r²SCAN single point, 2 runs (16 atoms): 12 s (36 k-points, spin-polarised) and 13 s (196 k-points) on 4 vCPUs (AMD EPYC).", "r²SCAN relaxation (16 atoms, 36 k-points, 6 steps): 18 s on 4 vCPUs (AMD EPYC).", "r²SCAN single point with band energies, 2 runs (16 atoms, 36 k-points): 12 s (bands at 9 k-points) and 15 s (bands at 41 k-points) on 4 vCPUs (AMD EPYC).", "Together these used 4.7 vCPU-minutes."]}}